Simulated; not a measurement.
{"formula": "CuAg4Zn5", "space_group": "P4/mmm", "property": "Bader charges", "method": {"name": "r²SCAN, with Bader's analysis of the density", "program": "our DFT code", "known_error": "In our tests on over 100 crystals, our DFT code's and VASP's mean charges of an element differed by 0.01 e in the median, and by about 0.3 e at most, in perchlorates, where our DFT code's match a calculation with all the electrons."}, "notes": ["Sites are numbered by element in the order of the structure's list, and are given only where an element's atoms differ by 0.05 e or more.", "A Bader charge is not an oxidation state: in a salt it's usually smaller, and in an alloy it also counts how the atoms share the space.", "Our own script averages the atoms' charges, and gives any maximum of the density on a bond between two like atoms of a non-metal or metalloid to those atoms.", "Electrons between the atoms, as in an electride, count as an atom's unless the density has a maximum there."], "values": {"mean_charges_e": {"Cu": -0.19, "Ag": -0.28, "Zn": 0.26}, "charges_of_unlike_sites_e": {"Zn1": 0.29, "Zn2": 0.23, "Zn3": 0.29}, "mean_basin_volumes_Å3": {"Cu": 13.0, "Ag": 17.7, "Zn": 13.0}}, "structure": {"cell": {"a": 2.975, "c": 16.826}, "sites": [["Cu", "1a", 0, 0, 0], ["Ag", "2g", 0, 0, 0.1877], ["Ag", "2g", 0, 0, 0.3961], ["Zn", "1d", 0.5, 0.5, 0.5], ["Zn", "2h", 0.5, 0.5, 0.0833], ["Zn", "2h", 0.5, 0.5, 0.2917]], "relaxed_in": "r²SCAN", "starting_structure": "a calculated one from the Alexandria database"}, "ground_state": {"method": "r²SCAN", "program": "our DFT code", "energy_above_hull_meV_per_atom": 22, "magnetic_order": "none"}, "run_times": {"this_property": ["Our DFT code, r²SCAN single point with Bader charges (10 atoms, 576 k-points): 35 s on 4 vCPUs (AMD EPYC)."]}}